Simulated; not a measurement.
{"compound": "Ir2(C14H18)(CO)4", "formula": "C18H18Ir2O4", "g_per_mol": 682.8, "ligands_with_charges_guessed_from_their_bond_lengths": {"C14H18": "CC1=C(C)C2=C(C)C(C)=C(C)C2=C1C, bound by 8 C to 2 metal atoms", "CO": "[C-]#[O+], bound by 1 C"}, "crystal": "The start is a measured structure (at 150 K, Chadwick et al., 2015, doi:10.1039/c5dt03747f; COD 7036925). As it's used here, it's in P2_1/c and is made of molecules, with 4 C18H18Ir2O4 in a primitive cell.", "method": "Plane-wave PAW DFT in VASP 6.6.1, at 520 eV, without spin–orbit coupling. rev-vdW-DF2 relaxed the crystal, with its cell and in its starting symmetry unless a mode at Γ proved clearly unstable, and the free molecule. r²SCAN-D4, r²SCAN+rVV10 and, in all but the dearest crystals, PBE0-D4 are single points on those structures. The compound is taken to stay this crystal and to evaporate whole: melting, other crystal forms, the loss of a ligand and decomposition weren't calculated, so a value doesn't show that it can be sublimed. Each molecule is in a cube that keeps it over 9 Å from its images, with a dipole correction. The crystal's k-mesh is 2×2×1 for its energies, in a primitive cell of 10.8×12.2×14.3 Å, and repeats over at least 10.5 Å for its relaxation. PBE0's exact exchange is cut off at 7 Å in both phases. No larger or smaller molecule was tried in the vapour. Its vibrations weren't calculated, so it has no vapour pressure, and the crystal's stability is untested.", "known_errors": ["In a check against measurements, rev-vdW-DF2 met our marks for enthalpies and temperatures, but missed our mark for changes between like compounds. They're mostly halides, carbonyls, cyclopentadienyls and β-diketonates, with no amide or alkoxide. Some vibrations, single points and gases' shapes were redone after its first scores.", "On 69 measured crystals the enthalpy's mean error was 13% in rev-vdW-DF2, 13% in r²SCAN-D4, 19% in r²SCAN+rVV10 and 11% in PBE0-D4, with biases of +8%, +3%, +17% and +3%. Part of that is the measurements', as two of one compound differ by 13% on average, in the 39 that have several. In rev-vdW-DF2 the change between 92 like pairs was off by 14 kJ/mol (81% of its mean size), with the right sign in 40 of the 53 changes of 10 kJ/mol or more.", "On 29, the kelvins at which a measured pressure is reached were off by 8%, 12%, 8% and 12%, in that order of methods, and the pressures by a mean 1.0, 1.6, 1.0 and 1.7 powers of ten. For the 16 metal-organics, hypothetical packings included, log10 of the calculated pressure over the measured one averaged +1.2, +1.9, +0.1 and +2.4, and 9 M(acac)3's entropies of sublimation were 12 to 20% too high, which r²SCAN+rVV10's high enthalpies offset.", "Hypothetical packings were off by 24% in 25 enthalpies and 15% in 6 temperatures, in rev-vdW-DF2. The worst temperature, ZrBr4's, was off by -44%.", "A second DFT program, our DFT code, repeated 44 early crystals' static energies on the same structures. It differed by a mean 1.5% in r²SCAN+rVV10, but was always lower in rev-vdW-DF2: by 4 to 7% for compounds with carbon, and by up to 18% for halides.", "In small crystals, 680 eV (six tested) or finer grids (five) moved the static energies by 0.6% at most. Another 3 Å on the least vacuum and the mesh's least repeat (eleven) moved them by up to 0.3%, or 2% in SbI3. A larger cell for the vibrations moved six crystals' entropies by up to 1.6%, and their lowest optical modes by up to 7%, but in 39 whose first cell had forces of over 0.04 eV/Å it moved the entropy by up to 6%, and in 17 of those a low mode by 10 to 58%. ", "For a random 30 early molecules of over 35 atoms, a longer search of the gas's shapes, from another seed, gained at most 0.6 kJ/mol (0.3% of the static energy). "], "spin": {"net_unpaired_electrons": "0", "about": "No other spin of the crystal's own molecule was calculated."}, "sublimation": [{"change": "Ir2(C14H18)(CO)4, crystal → Ir2(C14H18)(CO)4, gas", "static_energy_kJ_per_mol": {"rev-vdW-DF2": 128.8, "r²SCAN-D4": 123.7, "r²SCAN+rVV10": 140.6, "PBE0-D4": 121.5, "range": "19.1 kJ/mol, 15% of their mean size"}, "enthalpy_at_298_K_kJ_per_mol_guessed_as_2RT_less": {"rev-vdW-DF2": 123.9, "r²SCAN-D4": 118.8, "r²SCAN+rVV10": 135.6, "PBE0-D4": 116.6, "range": "19.0 kJ/mol, 15% of their mean size"}}], "parts_of_the_first_static_energy_kJ_per_mol": {"parting_the_rigid_molecules_in_rev-vdW-DF2": 131.9, "their_relaxing_in_the_gas_in_rev-vdW-DF2": -3.1, "the_D4_term_of_r²SCAN-D4": 76.6, "the_D4_term_of_PBE0-D4": 127.9}, "in_rev-vdW-DF2": {"mean_bonds_Å": {"measured": {"Ir–C": 2.205, "Ir to Ir (bridged, and perhaps no bond)": 2.932}, "relaxed_crystal": {"Ir–C": 2.22, "Ir to Ir (bridged, and perhaps no bond)": 2.958}, "gas": {"Ir–C": 2.22, "Ir to Ir (bridged, and perhaps no bond)": 2.971}}, "crystal": {"density_g_per_cm3": 2.516, "short_contacts_between_molecules_Å": {"O···H": 2.39, "C···H": 2.71, "O···C": 3.04, "Ir···C": 4.0}, "space_group": "P2_1/c", "hall_symbol": "-P 2ybc", "cell_Å_and_degrees": [12.163, 10.808, 15.877, 90.0, 120.267, 90.0], "fractional_sites": "Ir 0.2871 0.8785 0.6329; Ir 0.1436 0.6539 0.5292; O 0.0725 0.0416 0.6128; O 0.3600 0.7995 0.8379; O 0.1672 0.5001 0.6973; O 0.8687 0.7190 0.4623; C 0.1542 0.9771 0.6202; C 0.3304 0.8289 0.7583; C 0.1578 0.5619 0.6333; C 0.9757 0.6972 0.4892; C 0.5004 0.0469 0.6177; C 0.1649 0.4790 0.3680; C 0.2230 0.0388 0.4321; C 0.5811 0.7699 0.7028; C 0.0547 0.7508 0.3025; C 0.4051 0.4894 0.5822; C 0.4173 0.9347 0.5828; C 0.2098 0.5912 0.4315; C 0.2901 0.9300 0.4963; C 0.4534 0.8091 0.6203; C 0.1624 0.7167 0.4015; C 0.3220 0.5975 0.5285; C 0.2591 0.8001 0.4716; C 0.3577 0.7271 0.5483; H 0.5712 0.0408 0.6958; H 0.4439 0.1313 0.6059; H 0.5531 0.0592 0.5784; H 0.1786 0.3943 0.4107; H 0.0633 0.4862 0.3133; H 0.2182 0.4679 0.3289; H 0.2468 0.1250 0.4746; H 0.1192 0.0275 0.3945; H 0.2503 0.0493 0.3759; H 0.6257 0.8427 0.7583; H 0.5746 0.6858 0.7392; H 0.6466 0.7493 0.6754; H 0.0113 0.8388 0.3045; H 0.9797 0.6797 0.2744; H 0.0892 0.7601 0.2504; H 0.3487 0.4043 0.5683; H 0.4753 0.4724 0.5589; H 0.4592 0.5048 0.6616"}, "gas": {"Ir2(C14H18)(CO)4": {"search": "The learned potential OrbMol-v2 relaxed 32 shaken starts, with any groups turned, and no other isomer tried. DFT relaxed the shape that it has in the crystal's start, and the potential's lowest. They ended within 0.3 kJ/mol.", "ligand_atoms_at_bonding_distance": "Ir has 7 C (×2)", "dipole_D": 7.9, "structure_Å": "Ir 1.203 -0.633 -0.668; Ir -1.265 0.825 0.116; O 0.253 -2.050 -3.177; O 2.679 1.530 -2.202; O -0.734 3.546 -1.118; O -3.159 -0.034 -2.093; C 0.604 -1.475 -2.224; C 2.082 0.705 -1.630; C -0.929 2.484 -0.674; C -2.406 0.304 -1.268; C 3.270 -2.510 1.080; C -2.812 1.084 3.012; C 0.284 -3.579 0.613; C 3.129 0.621 1.758; C -2.756 -1.783 1.579; C 0.090 2.417 2.723; C 2.035 -1.667 1.060; C -1.666 0.520 2.235; C 0.668 -2.157 0.898; C 1.958 -0.253 1.417; C -1.618 -0.806 1.624; C -0.328 1.098 2.143; C -0.218 -1.126 1.409; C 0.568 0.034 1.725; H 4.155 -1.930 0.782; H 3.185 -3.362 0.392; H 3.452 -2.910 2.094; H -2.806 2.183 2.994; H -3.776 0.751 2.603; H -2.763 0.763 4.069; H -0.668 -3.637 0.067; H 0.167 -4.149 1.551; H 1.046 -4.084 0.004; H 4.028 0.317 1.204; H 2.930 1.674 1.514; H 3.360 0.564 2.835; H -2.681 -2.447 0.706; H -3.723 -1.265 1.520; H -2.765 -2.416 2.483; H -0.742 3.135 2.719; H 0.428 2.296 3.767; H 0.917 2.863 2.153"}}}, "run_times": ["r²SCAN single point on a molecule, to choose its spin, in VASP (42 atoms): 79 s on 16 vCPUs (AMD EPYC).", "rev-vdW-DF2 relaxation of a crystal and its cell in VASP (168 atoms): 2,211 s on 16 vCPUs (Intel Xeon).", "single points on a crystal, up to r²SCAN+rVV10, in VASP (168 atoms): 725 s on 16 vCPUs (AMD EPYC).", "single points on a crystal, up to PBE0, in VASP (168 atoms): 6,400 s on 16 vCPUs (AMD EPYC).", "rev-vdW-DF2 single point on a molecule in its crystal's shape, in VASP (42 atoms): 137 s on 16 vCPUs (AMD EPYC).", "a search of a molecule's shapes, with the learned potential OrbMol-v2 (42 atoms): 134 s on 8 vCPUs (Intel Xeon).", "rev-vdW-DF2 relaxation of a molecule in VASP, 2 runs (42 atoms): 1,937 to 2,698 s each on 16 vCPUs (AMD EPYC, Intel Xeon).", "single points on a molecule, up to r²SCAN+rVV10, in VASP (42 atoms): 464 s on 16 vCPUs (Intel Xeon).", "single points on a molecule, up to PBE0, in VASP (42 atoms): 816 s on 16 vCPUs (AMD EPYC)."]}